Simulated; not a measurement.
{"material": "amorphous Zn₃₁Sn₃₀In₂₉Ga₁₀ oxide", "nominal_atomic_percent": {"Ga": 4.01, "In": 11.62, "O": 59.92, "Sn": 12.02, "Zn": 12.42}, "how_its_cells_were_made": "The learned potential PET-MAD-S 1.6 cooled 6 melts of about 100 atoms (starting temperature 3300 to 4000 K) at 73 to 87 K/ps, with its pressure corrected to DFT's, to 45% of their starting temperature, and then to 300 K in a few ps. VASP, in r²SCAN+rVV10 without spin, then relaxed each glass's atoms and volume at 0 K. Springs kept the hot anions from pairing. So fast a quench leaves more disorder than a real glass has, and the composition may really crystallise or unmix.", "cell": "Number 5 of 6. One cell's values scatter about the glass's.", "atoms_in_the_cell": {"Ga": 4, "In": 10, "O": 57, "Sn": 12, "Zn": 12}, "structure": {"method": "A learned potential's quench, last relaxed in r²SCAN+rVV10 by our DFT code.", "cubic_cell_side_angstrom": 10.653, "positions_angstrom": {"Ga": [[7.16, 3.34, 2.16], [2.83, 8.99, 1.41], [9.25, 3.3, 9.87], [4.02, 0.55, 0.03]], "In": [[5.6, 9.41, 2.21], [9.03, 6.31, 7.84], [1.45, 1.51, 8.94], [1.03, 1.01, 1.76], [1.02, 4.3, 6.73], [0.77, 8.89, 9.75], [8.85, 3.54, 5.22], [4.79, 5.86, 2.18], [8.97, 0.29, 7.87], [6.73, 5.21, 10.36]], "O": [[2.38, 3.2, 7.97], [10.12, 9.72, 3.34], [10.56, 4.73, 4.79], [9.97, 10.57, 6.09], [4.87, 8.85, 8.19], [7.88, 9.79, 9.41], [5.07, 10.01, 4.18], [1.88, 0.75, 6.81], [0.02, 0.02, 9.0], [2.77, 4.86, 10.32], [2.47, 1.7, 0.28], [5.77, 7.47, 3.11], [0.31, 5.79, 2.34], [1.98, 2.89, 5.08], [5.91, 7.48, 5.9], [3.89, 6.2, 8.02], [3.87, 0.08, 1.9], [5.3, 5.27, 4.41], [1.77, 0.43, 3.84], [8.45, 3.8, 0.82], [2.96, 8.69, 5.76], [4.53, 0.72, 6.53], [7.48, 9.56, 1.31], [7.86, 6.51, 0.99], [7.7, 10.31, 4.34], [2.92, 5.13, 2.46], [9.84, 7.58, 9.77], [7.9, 4.49, 3.46], [5.71, 3.82, 9.2], [9.71, 1.92, 4.02], [1.25, 9.79, 0.96], [0.34, 3.08, 9.85], [8.6, 8.2, 6.84], [0.38, 7.99, 5.16], [7.08, 10.42, 6.96], [9.51, 0.85, 1.02], [7.14, 2.47, 6.08], [4.39, 9.08, 0.27], [5.22, 2.0, 4.16], [5.04, 6.47, 0.1], [8.59, 7.36, 4.0], [2.98, 8.15, 3.01], [2.31, 5.6, 5.44], [10.27, 2.66, 6.66], [8.33, 4.57, 8.85], [2.22, 8.42, 8.28], [1.08, 3.04, 2.26], [7.2, 1.51, 2.13], [2.25, 7.58, 0.14], [7.97, 5.32, 6.12], [7.18, 7.16, 8.94], [3.14, 0.21, 9.07], [5.79, 4.24, 1.44], [0.39, 6.05, 7.57], [4.56, 3.89, 6.75], [5.7, 1.11, 10.39], [8.2, 1.87, 9.15]], "Sn": [[7.02, 6.31, 4.59], [1.6, 4.38, 3.7], [3.3, 9.95, 7.3], [3.87, 4.34, 8.74], [8.12, 8.14, 10.55], [9.25, 9.01, 5.05], [3.89, 7.6, 9.51], [6.68, 8.51, 7.49], [7.55, 0.7, 0.1], [6.19, 0.64, 5.36], [8.82, 0.5, 2.88], [0.58, 1.32, 5.34]], "Zn": [[4.42, 8.2, 4.57], [3.72, 0.85, 3.68], [3.39, 2.29, 6.41], [1.66, 9.09, 4.14], [4.15, 5.76, 6.04], [1.8, 6.04, 1.1], [10.38, 6.54, 4.08], [9.18, 5.34, 1.84], [6.97, 3.19, 7.91], [1.81, 3.51, 0.53], [5.63, 3.55, 5.16], [1.63, 7.3, 6.61]]}}, "density": {"method": "The volume that VASP's r²SCAN+rVV10 gave after the learned potential's quench.", "known_error": "It was 4% from the measured density (root mean square) in 45 oxide glasses and dense films.", "g_per_cm3": 6.25}, "thermal_conductivity": {"method": "Calculated by the harmonic theory of Allen and Feldman, in r²SCAN+rVV10 without spin, by our plane-wave PAW DFT code. That relaxed the cell's atoms again at its volume, to 0.003 eV/Å, and found its force constants by perturbation theory, at 500 eV and Γ. They were interpolated to 4×4×4 wavevectors, with the long-ranged forces of the Born charges. A mode's diffusivity sums its couplings to the others by the heat flux, and we gave that sum's delta function a Gaussian's standard deviation of 1.1 meV, which is four spacings of the lower half of the modes. The modes have Bose–Einstein statistics, and the structure is frozen at every temperature. Anharmonicity, the long free paths of sound waves, any electrons' heat and a film's interfaces are left out.", "known_error": "It usually reads low, and it failed its check on films. For about 55 bulk oxide glasses at room temperature, it gave a median 0.8 of the measured value, and 0.65 to 1.1 for eight in ten. About a quarter of those were measured as diffusivities, which we multiplied by our own heat capacities. For 19 oxide and nitride films the median was 0.8 too, but that range was 0.5 to 1.6, and it predicted the changes between one laboratory's films no better than assuming none. In–Zn and In–Ga–Zn oxides read 0.45 to 0.75, and no oxide of Hf or Zr could be checked. Other temperatures are nearly unchecked, and the cold values can be much lower still, as Si₃N₄'s was at 100 K.", "at_300_k_w_per_m_k": 0.773, "along_x_y_and_z_at_300_k_w_per_m_k": [0.747, 0.822, 0.751], "by_temperature_w_per_m_k": {"100 K": 0.438, "150 K": 0.572, "200 K": 0.665, "250 K": 0.729, "300 K": 0.773, "400 K": 0.827, "500 K": 0.857, "600 K": 0.875}}, "dielectric_response": {"method": "Perturbation theory in r²SCAN+rVV10 by our DFT code, on a shifted 2×2×2 mesh, with the ions' part from the harmonic modes at Γ. One soft mode can dominate that part in a cell.", "known_error": "These weren't themselves checked against measurements. In 356 oxide cells both constants were a median 2% above those of a method in VASP, whose static constant erred by about 25% against measured oxides. That one was 1.6 to 1.8 times too high for five of nine films with much La or Zr, and only 0.4 to 0.6 of the four highest measured constants, those of Nb₂O₅, SrTa₂O₆, LaLuO₃ and a bismuth borate.", "electronic_dielectric_constant": 4.22, "static_dielectric_constant": 13.6, "mean_born_charges_e": {"Ga": 2.9, "In": 3.31, "O": -2.07, "Sn": 3.97, "Zn": 2.16}}, "run_times": ["r²SCAN+rVV10 relaxation, perturbation theory with a field and Allen–Feldman sums in our DFT code (95 atoms): 651 s on 16 vCPUs (AMD EPYC)."]}